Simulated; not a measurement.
{"formula": "ScFeCo2Sb2", "space_group": "Pmn2_1", "property": "relaxed structure and formation energy", "method": {"name": "r²SCAN", "program": "dft", "known_error": "On magnetic metals in our tests, it missed measured formation enthalpies by 0.08 eV per atom and volumes by 2% on average. Its competing phases and elements may have used any of our builds. Put on one zero, their energies agreed within 0.13 meV per atom in nine of ten, but about one magnetic run in fifty ended in another state."}, "notes": ["A learned potential took the relaxation's first steps, and DFT finished it. No distortion of lower symmetry was looked for, except any that an order of spins or orbitals brings, so the crystal may be unstable against one.", "The values with spin–orbit coupling rest on a further run, with no atom moved and the spins started along c. All the others leave it out.", "The hull is built from a list of measured and predicted phases of these elements, in the same method. Most of those were relaxed by a learned potential and then loosely by DFT, which in a few left the potential's cell as it was.", "In our tests the cohesive energies of 22 transition metals missed by 0.4 eV per atom on average, and a compound carries its elements' errors in proportion.", "The states at the Fermi level are averaged over about 0.1 eV.", "A label such as Co1 counts that element's sites, in the structure's order.", "Our list of phases has no other structure of this formula, so none was compared.", "r²SCAN puts the magnetic metals Cr, Fe and Co too low in energy beside many of their compounds, so one that has been made can seem unstable, most of all where that element is among its competing phases. In our tests, the formation energies of CoSb, Co₂P, Zr₂Co, HfCo₂, FeGe, FeSi and Cr₃Si lay about 0.1 to 0.2 eV per atom above measured ones, but those of Pt's alloys with Cr or Fe (CrPt₃, FePt, FePt₃ and Fe₃Pt) lay about as far below.", "r²SCAN can give a metal moments that are too large, or that the real one lacks, and can choose the wrong order."], "values": {"formation_energy_eV_per_atom": -0.313, "energy_above_hull_meV_per_atom": 165, "cohesive_energy_eV_per_atom": 4.19, "band_gap_eV": 0.0, "states_at_fermi_level_per_eV_per_atom": 0.27, "unenhanced_sommerfeld_coefficient_mJ_per_K2_per_mol_of_atoms": 0.65, "density_g_per_cm3": 7.41, "volume_Å3_per_atom": 17.26, "magnetic_order": "ferrimagnetic", "kind_of_order_is_decided_in_this_method": true, "net_moment_μB_per_formula_unit": 3.0, "formation_energy_with_spin_orbit_eV_per_atom": -0.311, "band_gap_with_spin_orbit_eV": 0.0, "states_at_fermi_level_with_spin_orbit_per_eV_per_atom": 0.28, "dimensions_of_bonding": 3, "is_polar": true, "nearest_neighbours_Å": {"Fe–Co": 2.42, "Co–Sb": 2.48, "Sc–Co": 2.59}, "neighbours": {"Sc": "4 Co (2 at 2.59, 1 at 2.63 and 1 at 2.73 Å) and 6 Sb (4 at 2.97 and 2 at 2.98 Å)", "Fe": "4 Co (1 at 2.42, 1 at 2.43 and 2 at 2.55 Å) and 6 Sb at 2.90 to 3.04 Å", "Co1": "3 Fe (1 at 2.43 and 2 at 2.55 Å), 4 Sb (1 at 2.48, 1 at 2.54 and 2 at 2.55 Å) and 1 Sc at 2.73 Å", "Co2": "1 Fe at 2.42 Å, 4 Sb (1 at 2.54, 2 at 2.56 and 1 at 2.73 Å) and 3 Sc (2 at 2.59 and 1 at 2.63 Å)", "Sb1": "4 Co (1 at 2.54, 2 at 2.56 and 1 at 2.73 Å), 2 Fe at 2.95 Å and 4 Sc at 2.97 Å", "Sb2": "4 Co (1 at 2.48, 1 at 2.54 and 2 at 2.55 Å), 4 Fe (1 at 2.90, 2 at 2.92 and 1 at 3.04 Å) and 2 Sc at 2.98 Å"}, "shortest_distances_of_other_pairs_Å": {"Co–Co": 3.89}, "lowest_mixture_of_other_formulas": [{"formula": "Fe3Co4", "space_group": "I4/mmm", "share_of_atoms": 0.389, "formation_energy_eV_per_atom": -0.189, "structure_is_from": "Alexandria"}, {"formula": "ScSb", "space_group": "Fm-3m", "share_of_atoms": 0.333, "formation_energy_eV_per_atom": -1.121, "structure_is_from": "the Materials Project"}, {"formula": "CoSb3", "space_group": "Im-3", "share_of_atoms": 0.222, "formation_energy_eV_per_atom": -0.142, "structure_is_from": "the Materials Project"}, {"formula": "Co", "share_of_atoms": 0.056}], "energy_above_that_mixture_meV_per_atom": 165}, "structure": {"cell": {"a": 4.205, "b": 8.298, "c": 5.937}, "sites": [["Sc", "2a", 0, 0.121, 0], ["Fe", "2a", 0, 0.6185, 0.0116], ["Co", "2a", 0, 0.3894, 0.2674], ["Co", "2a", 0, 0.8574, 0.2461], ["Sb", "2a", 0, 0.1323, 0.4997], ["Sb", "2a", 0, 0.6249, 0.5237]], "relaxed_in": "r²SCAN", "before_relaxation": {"source": "a calculated one from the Open Quantum Materials Database", "space_group": "Pmn2_1", "cell": {"a": 4.216, "b": 8.305, "c": 5.937}, "sites": [["Sc", "2a", 0, 0.1224, 0], ["Fe", "2a", 0, 0.6207, 0.0165], ["Co", "2a", 0, 0.3882, 0.2701], ["Co", "2a", 0, 0.8573, 0.2455], ["Sb", "2a", 0, 0.1314, 0.4989], ["Sb", "2a", 0, 0.6232, 0.5285]]}}, "notes_on_the_results": {"notes": ["The formation energy is relative to hcp Sc (ferromagnetic in r²SCAN, unlike the real metal; the moments lower that metal by about 40 meV per Sc atom), ferromagnetic bcc Fe, ferromagnetic fcc Co (lower in r²SCAN than its usual form) and rhombohedral Sb.", "Its electrons could fill whole bands, but these overlap the next by at least 1.03 eV."]}, "run_times": {"relaxation_and_ground_state": ["The learned potential PET-OMat, first guess at the structure, which DFT may not use (12 atoms): 8 s on 4 vCPUs (AMD EPYC).", "r²SCAN single point, 2 runs (12 atoms): 17 s (210 k-points, light settings) and 55 s (48 k-points, spin-polarised) on 4 vCPUs.", "r²SCAN single point, 40 runs (spin-polarised): from 15 s (12 atoms, 240 k-points, light settings) to 2.3 min (24 atoms, 128 k-points, light settings) on 16 vCPUs, summing to 35 min.", "r²SCAN relaxation, 2 runs (spin-polarised, 5 steps): 22 s (12 atoms, 200 k-points) and 97 s (24 atoms, 216 k-points) on 16 vCPUs (AMD EPYC).", "r²SCAN single point (12 atoms, 210 k-points, spin-polarised, light settings): 62 s on 16 vCPUs (Intel Xeon).", "r²SCAN single point with band energies, 2 runs (12 atoms, 432 k-points, spin-polarised): 24 s (bands at 11 k-points) and 92 s (bands at 204 k-points) on 16 vCPUs.", "r²SCAN single point with density of states (12 atoms, 108 k-points, 864-point k-mesh for the density of states, spin-polarised): 45 s on 16 vCPUs (Intel Xeon).", "r²SCAN+SOC single point with density of states (12 atoms, 108 k-points, 864-point k-mesh for the density of states): 3.3 min on 16 vCPUs (Intel Xeon).", "Together these used 12 vCPU-hours."]}}